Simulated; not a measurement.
{"formula": "BiFe(SeO3)3", "space_group": "P2_12_12_1", "property": "effective masses", "method": {"name": "r²SCAN+U without spin–orbit coupling or phonons, as the bare bands' conductivity masses, averaged over each edge's carriers at 300 K", "program": "The DFT code and BoltzTraP2 26.3.1"}, "notes": ["A carrier's mass is the harmonic mean over directions.", "The distance to the next band is the least at one k-point, among the states within 0.1 eV of the edge.", "Spin–orbit coupling on its heavy atoms can change the masses markedly.", "The moments are held in their order, which a real crystal may have lost at 300 K. Another order, even of nearly the same energy, can halve or double a heavy mass.", "Values are capped at 50 mₑ. A heavier mass is only rough, and the interpolation's noise can make it far too light.", "These masses can depend strongly on the U, and with the same U two codes differed by a quarter in one of our tests. Real carriers in such a crystal may hop as small polarons, which are left out.", "Coordinates of k are in the reciprocal axes of the conventional cell.", "The remaining notes are on the crystal's structure and ground state.", "In our tests on oxides, the gap in r²SCAN with a U missed measured ones by 0.5 eV on average, and was about as often too wide as too narrow.", "r²SCAN+U can choose the wrong magnetic order, or give one to a crystal that really has none."], "caution": "Some of these results are doubtful; see the notes after them.", "structure": {"cell": {"a": 7.634, "b": 8.765, "c": 12.76}, "sites": [["Bi", "4a", 0.2158, 0.2091, 0.4701], ["Fe", "4a", 0.2473, 0.7758, 0.6705], ["Se", "4a", 0.0649, 0.4488, 0.6754], ["Se", "4a", 0.0748, 0.9014, 0.2226], ["Se", "4a", 0.0912, 0.4091, 0.9567], ["O", "4a", 0.0355, 0.6393, 0.6703], ["O", "4a", 0.0462, 0.3974, 0.5445], ["O", "4a", 0.0572, 0.0754, 0.1657], ["O", "4a", 0.0839, 0.6066, 0.9559], ["O", "4a", 0.1228, 0.3787, 0.0859], ["O", "4a", 0.1304, 0.8898, 0.5526], ["O", "4a", 0.1369, 0.338, 0.2973], ["O", "4a", 0.144, 0.8976, 0.7904], ["O", "4a", 0.1786, 0.7918, 0.1314]], "relaxed_in": "r²SCAN+U (U = 2.5 eV on Fe)", "starting_structure": "a calculated one from the Materials Project"}, "values": {"electron_mass_mₑ": "over 50", "electron_masses_by_direction_mₑ": {"along c": 43, "along b": "over 50", "along a": "over 50"}, "electron_density_of_states_mass_mₑ": 16, "effective_density_of_conduction_states_at_300_K_per_cm3": 1.7e+21, "conduction_bottom_at": "zone-boundary point k = (0.5, 0.5, 0)", "distance_to_the_next_conduction_band_of_its_spin_eV": 0.0, "hole_mass_mₑ": 8.6, "hole_masses_by_direction_mₑ": {"along c": 7.9, "along a": 8.4, "along b": 9.6}, "hole_density_of_states_mass_mₑ": 9.3, "effective_density_of_valence_states_at_300_K_per_cm3": 7.1e+20, "valence_top_at": "Γ", "distance_to_the_next_valence_band_of_its_spin_eV": 0.0}, "ground_state": {"method": "r²SCAN+U", "program": "dft", "energy_above_hull_meV_per_atom": 0, "magnetic_order": "antiferromagnetic"}, "notes_on_the_results": {"notes": ["Electrons, whose edge lies at the zone-boundary point k = (0.5, 0.5, 0): 43.0 mₑ along c, 50 along b and 88 along a, with a harmonic mean of 55. Their density-of-states mass, with all bands and valleys, is 16.4 mₑ. At the edge's own wavevector, the next band of its spin lies 0.04 eV higher. Among the states within 0.1 eV of the edge, that vertical distance falls to zero."], "on_the_method": {"known_error": "We have no test on magnets or on bands as narrow as its electrons' and holes', whose masses depend strongly on the functional and the U, and whose real carriers often hop as small polarons."}}, "run_times": {"this_property": ["r²SCAN+U single point with band energies, 8 runs (56 atoms, 48 k-points, spin-polarised): from 1.9 min (bands at 26 k-points) to 11 min (bands at 160 k-points) on 16 vCPUs (AMD EPYC), summing to 56 min.", "BoltzTraP2, band interpolation and Boltzmann transport (56 atoms, 34 bands, 298 irreducible k-points): 8 s on 4 vCPUs (Intel Xeon).", "Together these used 15 vCPU-hours."]}}